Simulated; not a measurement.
{"formula": "LaO", "space_group": "Fddd", "property": "phonon spectrum", "method": {"name": "harmonic phonons by finite displacements in r²SCAN+rVV10", "program": "The DFT code for the forces and phonopy 4.13 for the interpolation, with our own scripts for the force constants and sums", "known_error": "In our tests on crystals that r²SCAN makes metals without moments, the entropy at 298 K was typically 2% from the measured one and at worst 13% too low (13 crystals), the highest optical frequency at Γ, without any longitudinal shift, typically 4% and at worst 14% (14), and the zone's boundary wasn't tested."}, "notes": ["The force constants are from frozen waves at 5 distinct wavevectors, on a superlattice that is at least 12 Å across.", "The electrons are smeared by 0.15 eV, which weakens any anomaly that comes from the Fermi surface.", "The sums over the modes are given whether or not the crystal survives to each temperature, and leave out anharmonicity, thermal expansion and the electrons' part.", "The k-points can move a metal's low modes far: in our tests a denser mesh raised one by half in one metal, and made a large imaginary one real in another.", "An instability that the Fermi surface causes between the calculated wavevectors could be missed, as could a weak one to a uniform strain.", "The Debye temperature is that of a Debye spectrum with the same mean frequency, and can lie far from the usual one, which rests on the sound waves.", "The dispersion's lines are in the reciprocal axes of the conventional cell, and run from Γ up to the wave that doubles the primitive cell. A point with * is interpolated, which is least sure for the lowest branches, and can make a real mode imaginary.", "Wavevectors q are in the reciprocal axes of the conventional cell."], "caution": "Some of these results are doubtful; see the notes after them.", "structure": {"origin_choice": 2, "cell": {"a": 7.835, "b": 9.121, "c": 11.216}, "sites": [["La", "16f", 0.125, 0.3307, 0.125], ["O", "16g", 0.125, 0.125, 0.2559]], "relaxed_in": "r²SCAN+rVV10", "starting_structure": "a calculated one from the Alexandria database"}, "values": {"has_imaginary_modes": false, "highest_frequency_cm-1": 498, "optical_frequencies_at_gamma_cm-1": [75, 86, 105, 118, 147, 147, 148, 176, 205, 228, 243, 257, 268, 286, 295, 308, 356, 372, 374, 430, 498], "frequencies_at_zone_boundary_cm-1": {"q = (1/2, 1/2, 1/2)": [50, 55, 77, 83, 92, 99, 104, 122, 128, 169, 188, 192, 238, 256, 264, 285, 294, 294, 309, 356, 384, 392, 433, 466], "q = (0, 0, 1)": [53, 53, 78, 78, 108, 108, 127, 127, 132, 132, 200, 200, 242, 242, 274, 274, 294, 294, 298, 298, 382, 382, 455, 455], "q = (0, 1, 0)": [53, 53, 87, 87, 92, 92, 101, 101, 154, 154, 192, 192, 249, 249, 269, 269, 299, 299, 338, 338, 408, 408, 436, 436], "q = (1, 0, 0)": [55, 55, 86, 86, 91, 91, 120, 120, 131, 131, 194, 194, 255, 255, 273, 273, 302, 302, 347, 347, 394, 394, 444, 444]}, "dispersion_cm-1": {"(ζ, 0, 0)": {"ζ = 0": [0, 0, 0, 75, 86, 105, 118, 147, 147, 148, 176, 205, 228, 243, 257, 268, 286, 295, 308, 356, 372, 374, 430, 498], "ζ = 1/4*": [23, 30, 53, 77, 90, 99, 112, 138, 139, 150, 184, 219, 221, 245, 258, 268, 289, 307, 313, 357, 369, 369, 439, 491], "ζ = 1/2*": [47, 61, 83, 85, 86, 95, 97, 124, 126, 160, 194, 196, 248, 248, 262, 270, 296, 303, 356, 357, 360, 361, 454, 468], "ζ = 3/4*": [62, 70, 71, 86, 89, 93, 113, 115, 118, 165, 178, 199, 249, 267, 267, 269, 301, 301, 347, 354, 366, 409, 432, 459], "ζ = 1": [55, 55, 86, 86, 91, 91, 120, 120, 131, 131, 194, 194, 255, 255, 273, 273, 302, 302, 347, 347, 394, 394, 444, 444]}, "(0, ζ, 0)": {"ζ = 0": [0, 0, 0, 75, 86, 105, 118, 147, 147, 148, 176, 205, 228, 243, 257, 268, 286, 295, 308, 356, 372, 374, 430, 498], "ζ = 1/4*": [17, 20, 32, 76, 87, 104, 114, 134, 149, 158, 175, 208, 226, 249, 258, 267, 284, 299, 320, 348, 372, 379, 429, 495], "ζ = 1/2*": [36, 36, 58, 81, 86, 102, 106, 120, 150, 168, 170, 211, 228, 258, 263, 265, 280, 309, 334, 352, 364, 391, 425, 484], "ζ = 3/4*": [47, 52, 78, 82, 87, 99, 102, 108, 151, 162, 180, 204, 239, 255, 265, 275, 280, 317, 323, 353, 388, 407, 418, 465], "ζ = 1": [53, 53, 87, 87, 92, 92, 101, 101, 154, 154, 192, 192, 249, 249, 269, 269, 299, 299, 338, 338, 408, 408, 436, 436]}, "(0, 0, ζ)": {"ζ = 0": [0, 0, 0, 75, 86, 105, 118, 147, 147, 148, 176, 205, 228, 243, 257, 268, 286, 295, 308, 356, 372, 374, 430, 498], "ζ = 1/4*": [19, 20, 33, 76, 85, 106, 120, 135, 145, 161, 172, 209, 226, 244, 254, 269, 291, 295, 306, 350, 354, 397, 427, 495], "ζ = 1/2*": [36, 37, 64, 77, 82, 108, 124, 125, 141, 161, 174, 221, 223, 244, 248, 273, 296, 301, 302, 328, 352, 418, 418, 485], "ζ = 3/4*": [48, 49, 78, 79, 91, 109, 121, 128, 136, 144, 187, 212, 240, 243, 250, 282, 296, 297, 304, 305, 362, 402, 438, 471], "ζ = 1": [53, 53, 78, 78, 108, 108, 127, 127, 132, 132, 200, 200, 242, 242, 274, 274, 294, 294, 298, 298, 382, 382, 455, 455]}}, "density_of_states": {"bin_width_cm-1": 25, "percent_of_modes": [0, 3, 7, 12, 10, 4, 5, 6, 2, 4, 10, 8, 5, 4, 4, 3, 4, 3, 3, 1]}, "mean_frequency_cm-1": 222, "mean_frequency_by_element_cm-1": {"La": 121, "O": 322}, "debye_temperature_of_the_mean_frequency_K": 425, "widest_gap_cm-1": 0, "zero_point_energy_meV_per_atom": 41.2, "vibrational_free_energy_meV_per_atom": {"50 K": 41, "100 K": 37, "200 K": 21, "298 K": -5, "600 K": -126, "1000 K": -345}, "vibrational_entropy_J_per_K_mol_atoms": {"50 K": 3.5, "100 K": 9.9, "200 K": 21.3, "298 K": 29.7, "600 K": 46.0, "1000 K": 58.5}, "isochoric_heat_capacity_J_per_K_mol_atoms": {"50 K": 6.2, "100 K": 12.7, "200 K": 19.7, "298 K": 22.2, "600 K": 24.2, "1000 K": 24.7}, "isochoric_specific_heat_at_298_K_J_per_g_K": 0.287, "mean_on_site_force_constant_N_per_m": {"La": 150, "O": 105}, "rms_displacement_along_one_axis_at_298_K_Å": {"La": 0.089, "O": 0.1}, "rms_displacement_along_one_axis_at_0_K_Å": {"La": 0.036, "O": 0.061}, "rms_displacement_by_axis_at_298_K_Å": {"La": {"a": 0.091, "b": 0.088, "c": 0.088}, "O": {"a": 0.097, "b": 0.105, "c": 0.097}}}, "measured": ["Measured on LaO (Fm-3m): Debye temperature 305 K (polycrystal, calorimetric, normal-state heat capacity)."], "ground_state": {"method": "r²SCAN+rVV10", "program": "dft", "energy_above_hull_meV_per_atom": 72, "magnetic_order": "none"}, "notes_on_the_results": {"notes": ["The zone's boundary is listed only where a wave doubles the cell. The softest mode there has 92% of its kinetic energy on La.", "The spectrum has no gap wider than 6 cm⁻¹.", "It's calculated as a metal, without LO–TO splitting, so if the real crystal has a gap, the top of each band of modes may be too low.", "The remaining notes are on the crystal's structure and ground state.", "The crystal lies 72 meV per atom above another structure of this formula, one from the Materials Project in space group Fm-3m."]}, "run_times": {"this_property": ["r²SCAN+rVV10 single point, 32 runs: from 9 s (8 atoms, 8×8×8 k-mesh) to 2.7 min (16 atoms, 256 k-points) on 16 vCPUs (Intel Xeon), summing to 39 min.", "phonopy, phonon spectrum and thermal properties from given force constants (8 atoms): 2 s on 4 vCPUs (Intel Xeon).", "phonopy, phonon density of states from given force constants (8 atoms): 2 s on 4 vCPUs (Intel Xeon).", "phonopy, phonon dispersion from given force constants (8 atoms): 3 s on 4 vCPUs (Intel Xeon).", "Together these used 10 vCPU-hours."]}}